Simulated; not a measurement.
{"material": "amorphous SiO₂/largely crystalline HfO₂ with an oxide layer of 75% Al and 25% Ag", "family": "dipole layers between amorphous silica and largely crystalline hafnia", "design": {"dopant": "Al", "codopant": "Ag", "share": 25}, "added_cations_1e14_per_cm2": {"Ag": 1.81, "Al": 5.44}, "method": "Learned potentials made this structure. NEP89 quenched the two films, and PET-MAD relaxed them, and then, with every mass set to 25 u, melted the middle of the stack at 5000 K, held it at 3200 K for 4.5 ps, cooled it to 1400 K in 9 ps and then to 100 K, and relaxed it. r²SCAN at 500 eV (PAW, Γ point, dipole correction) then relaxed it for up to 12 steps, towards 0.12 eV/Å. Atoms tagged 0 stayed where the potentials put them, and those tagged 2 moved as one body. The undoped stacks' and crystalline oxides' values were calculated beforehand in the DFT code, with the same PAW files. A threshold shift is the vacuum step of a blank, which is the same stack with a layer of HfO₂, less this stack's.", "check_against_measurements": "This method missed its check: for six elements, differences between mean shifts were 0.32 V off, where 0.25 was allowed and predicting no change gives 0.44. That supports a large change's direction, and not its size. The other quantities are unchecked. No measured shift was compared for Ag. Measured with Al alone, in other stacks: +40 mV for each 10¹⁴/cm² (Suarez-Segovia et al., IEEE Electron Device Letters), and +0.12 V for 0.56 nm of its oxide (Zheng et al., IEEE Transactions on Electron Devices, 2022).", "limits": "There is no silicon channel, gate metal or fixed charge, and the layer was put at the interface by hand. The potentials have no explicit long-range electrostatics. PET-MAD's energies favour large dipoles more than r²SCAN's do, so it probably exaggerates differences between layers. The slab's free faces can set its gap. The melt's height is fixed by an assumed volume for each oxide, which the added thickness mostly repeats.", "note": "This is one small glass. Its step scatters from glass to glass by 0.6 to 1.2 V, depending on the layer, so only the mean of many is a prediction. A state's shares are as the DFT code divides it among the atoms, and another division would give other shares.", "zero_of_the_shifts": "The blank only adds HfO₂ to HfO₂, which should shift nothing, yet its vacuum step lies 0.26 ± 0.05 V from that of the stack with no layer, for an unknown cause. So the zero of these shifts is unsure by about that much, and those from the blank were mostly more negative than the measured ones.", "threshold_shift_of_all_cells_V": {"mean": -0.353, "standard_error": 0.078, "cells": 125, "mean_from_the_stack_with_no_layer": -0.095}, "r2SCAN": {"vacuum_step_hafnia_less_silica_eV": -1.904, "slab_gap_eV": 3.431, "highest_filled_state_shares": {"O": 0.46, "Si": 0.01, "Hf": 0.02, "Al": 0.01, "Ag": 0.51}, "lowest_empty_state_shares": {"O": 0.42, "Si": 0.02, "Hf": 0.3, "Al": 0.02, "Ag": 0.24}, "threshold_shift_V": 0.489, "largest_force_left_eV_per_angstrom": 0.092, "dopants": {"Ag": {"effective_coordination_number": 3.05, "oxygen_bond_angstrom": 2.282, "share_of_its_oxygens_on_Si": 0.67, "share_of_its_oxygens_on_Hf": 0.5}, "Al": {"effective_coordination_number": 3.88, "oxygen_bond_angstrom": 1.758, "share_of_its_oxygens_on_Si": 0.5, "share_of_its_oxygens_on_Hf": 0.59}}, "Si_O_Si_bridges": 39, "oxygens_on_one_Si": 18, "O_O_bonds": 0}, "structure_from_the_learned_potentials": {"cell_angstrom": [10.5, 10.5, 28.0], "elements": "O O O O O Si Si O Si Si Si O Si Si O O O Si O Si Si O O Si Si Si O O O O O Si O O O O O O O O Si O O O Si O O O O O O O O Si O O O Si Si O Si Si Si O Si O Si O O O O O Hf O O O Hf O Hf O O O O O O O Hf O O O Hf Hf O O O O Hf O O O O O O Hf Hf O Hf O Hf O O Hf O O Hf Hf O O Hf O Hf O Hf O Hf O Hf O O Hf O Hf O O Hf O O O O O O O Hf Hf Al O O Al O O O Ag O O Al Al Al O O O Al Ag", "tags": "101011000000111100101101001100010011001110100001010111001011010010110110211222221212112212212221212111111112222111222112211211122212121221211211111111111111111111", "positions_angstrom": [[10.255, 7.499, 10.554], [6.463, 9.793, 5.098], [1.919, 8.894, 15.591], [7.145, 3.904, 5.479], [5.02, 6.65, 11.581], [9.225, 0.828, 8.811], [5.062, 9.721, 5.936], [4.737, 3.018, 6.022], [2.286, 0.317, 6.016], [1.471, 7.931, 7.285], [6.609, 5.971, 8.371], [3.157, 4.156, 7.752], [3.685, 3.843, 14.925], [0.259, 5.942, 10.652], [1.302, 8.322, 8.829], [3.818, 7.639, 13.892], [5.326, 6.929, 7.997], [5.747, 4.28, 6.214], [2.111, 3.522, 14.898], [3.699, 2.698, 7.212], [0.313, 8.918, 9.951], [5.236, 2.82, 10.957], [3.79, 0.089, 5.38], [0.22, 6.643, 13.495], [8.681, 3.822, 6.047], [6.807, 9.943, 8.365], [9.579, 9.867, 9.455], [3.278, 8.817, 11.274], [4.597, 8.189, 5.826], [6.177, 4.528, 7.765], [0.676, 4.201, 8.391], [4.038, 2.23, 10.041], [8.748, 3.639, 7.667], [8.982, 10.395, 5.159], [9.05, 4.064, 14.334], [6.869, 5.748, 9.912], [1.889, 9.407, 6.727], [8.011, 6.479, 7.651], [9.682, 2.203, 9.582], [7.594, 0.841, 8.702], [2.141, 4.363, 9.044], [4.516, 2.015, 8.431], [9.105, 6.743, 13.835], [9.978, 0.842, 7.375], [9.97, 1.032, 5.759], [5.452, 10.163, 7.475], [8.366, 7.775, 5.336], [2.739, 3.249, 10.056], [2.732, 6.909, 7.032], [1.071, 10.014, 10.865], [0.962, 0.732, 5.152], [0.958, 4.906, 17.214], [3.434, 0.889, 10.763], [9.662, 0.724, 15.594], [9.45, 2.54, 5.4], [2.49, 1.681, 6.889], [7.47, 7.575, 11.683], [7.912, 9.303, 5.677], [6.999, 9.118, 11.397], [6.62, 9.214, 9.81], [9.066, 6.73, 6.391], [6.534, 6.272, 11.375], [4.341, 6.862, 6.687], [4.889, 5.607, 5.782], [2.558, 10.213, 11.478], [9.337, 5.275, 5.709], [9.747, 3.718, 8.952], [5.687, 9.384, 12.379], [0.046, 7.358, 6.721], [1.746, 5.679, 9.964], [9.596, 4.893, 10.097], [7.828, 9.237, 7.311], [9.486, 9.288, 21.362], [4.151, 5.045, 18.3], [4.291, 3.911, 13.454], [0.099, 0.539, 21.082], [6.818, 7.538, 22.453], [5.666, 2.288, 22.892], [4.227, 2.287, 21.372], [2.858, 9.28, 22.835], [6.701, 9.236, 18.752], [0.414, 5.789, 22.898], [6.496, 2.376, 13.583], [5.667, 5.792, 22.892], [3.947, 5.279, 15.673], [6.949, 7.573, 16.853], [6.819, 4.039, 22.458], [2.857, 5.783, 22.846], [9.934, 7.557, 17.618], [0.1, 4.037, 21.086], [9.484, 2.289, 21.365], [2.845, 7.176, 15.408], [2.821, 0.537, 20.887], [5.347, 4.037, 21.076], [2.858, 2.279, 22.851], [9.397, 0.031, 17.086], [9.485, 5.789, 21.361], [0.157, 1.95, 15.668], [0.415, 2.286, 22.902], [9.178, 2.242, 19.232], [3.957, 2.344, 19.271], [0.842, 8.057, 13.155], [10.111, 10.046, 14.607], [5.551, 5.832, 16.969], [2.421, 4.231, 18.787], [4.135, 0.209, 17.677], [7.535, 3.262, 15.487], [5.348, 7.535, 21.067], [4.23, 5.785, 21.372], [2.824, 7.525, 20.886], [8.105, 2.292, 22.83], [7.936, 7.504, 18.675], [4.375, 7.628, 16.795], [8.212, 1.244, 15.006], [1.567, 7.534, 22.471], [1.565, 4.034, 22.478], [8.074, 4.038, 20.873], [9.223, 5.671, 19.181], [2.487, 0.776, 18.785], [8.074, 0.543, 20.873], [6.815, 0.539, 22.456], [1.476, 5.814, 19.446], [6.843, 0.384, 13.65], [8.106, 9.289, 22.823], [5.22, 2.101, 17.729], [1.412, 9.713, 18.45], [7.974, 0.623, 18.774], [2.822, 4.026, 20.894], [0.416, 9.286, 22.899], [4.231, 9.285, 21.364], [8.901, 3.712, 16.904], [1.567, 0.535, 22.474], [6.825, 5.186, 15.141], [0.102, 7.539, 21.077], [7.917, 3.908, 18.733], [5.667, 9.288, 22.885], [8.106, 5.792, 22.825], [9.195, 9.345, 19.271], [8.076, 7.536, 20.87], [6.369, 3.747, 17.144], [6.685, 2.276, 19.168], [5.345, 0.539, 21.07], [0.31, 3.947, 15.583], [5.631, 9.306, 16.981], [4.379, 8.077, 12.327], [6.652, 0.785, 17.167], [0.355, 5.617, 12.24], [10.376, 9.254, 17.935], [6.103, 9.756, 15.085], [1.008, 6.008, 14.792], [7.952, 10.224, 12.112], [3.406, 1.041, 14.617], [2.266, 0.001, 13.1], [4.374, 2.626, 15.856], [0.215, 6.087, 18.31], [5.651, 3.512, 12.49], [1.189, 9.458, 14.096], [6.783, 5.797, 18.671], [6.92, 5.005, 12.407], [1.606, 2.408, 18.292], [7.999, 5.419, 13.829], [8.382, 8.412, 15.186]]}, "structure_after_r2SCAN": {"cell_angstrom": [10.5, 10.5, 28.0], "elements": "O O O O O Si Si O Si Si Si O Si Si O O O Si O Si Si O O Si Si Si O O O O O Si O O O O O O O O Si O O O Si O O O O O O O O Si O O O Si Si O Si Si Si O Si O Si O O O O O Hf O O O Hf O Hf O O O O O O O Hf O O O Hf Hf O O O O Hf O O O O O O Hf Hf O Hf O Hf O O Hf O O Hf Hf O O Hf O Hf O Hf O Hf O Hf O O Hf O Hf O O Hf O O O O O O O Hf Hf Al O O Al O O O Ag O O Al Al Al O O O Al Ag", "tags": "101011000000111100101101001100010011001110100001010111001011010010110110211222221212112212212221212111111112222111222112211211122212121221211211111111111111111111", "positions_angstrom": [[10.26, 7.477, 10.55], [6.463, 9.793, 5.098], [1.887, 8.757, 15.579], [7.145, 3.904, 5.479], [5.054, 6.595, 11.613], [9.232, 0.82, 8.815], [5.062, 9.721, 5.936], [4.737, 3.018, 6.022], [2.286, 0.317, 6.016], [1.471, 7.931, 7.285], [6.609, 5.971, 8.371], [3.157, 4.156, 7.752], [3.749, 3.751, 14.854], [0.27, 5.92, 10.623], [1.308, 8.314, 8.829], [3.846, 7.634, 13.869], [5.326, 6.929, 7.997], [5.747, 4.28, 6.214], [2.185, 3.393, 14.808], [3.699, 2.698, 7.212], [0.319, 8.899, 9.952], [5.254, 2.793, 10.919], [3.79, 0.089, 5.38], [0.285, 6.537, 13.456], [8.681, 3.822, 6.047], [6.807, 9.943, 8.365], [9.599, 9.863, 9.457], [3.325, 8.779, 11.212], [4.597, 8.189, 5.826], [6.177, 4.528, 7.765], [0.676, 4.201, 8.391], [4.036, 2.215, 10.029], [8.748, 3.639, 7.667], [8.982, 10.395, 5.159], [9.107, 3.971, 14.262], [6.873, 5.722, 9.903], [1.889, 9.407, 6.727], [8.011, 6.479, 7.651], [9.688, 2.2, 9.582], [7.598, 0.831, 8.725], [2.145, 4.352, 9.038], [4.516, 2.015, 8.431], [9.176, 6.652, 13.801], [9.978, 0.842, 7.375], [9.97, 1.032, 5.759], [5.452, 10.163, 7.475], [8.366, 7.775, 5.336], [2.737, 3.231, 10.05], [2.732, 6.909, 7.032], [1.092, 9.972, 10.882], [0.962, 0.732, 5.152], [1.042, 4.734, 17.124], [3.439, 0.87, 10.753], [9.731, 0.6, 15.486], [9.45, 2.54, 5.4], [2.49, 1.681, 6.889], [7.499, 7.532, 11.676], [7.912, 9.303, 5.677], [7.025, 9.066, 11.359], [6.627, 9.166, 9.784], [9.066, 6.73, 6.391], [6.563, 6.23, 11.371], [4.341, 6.862, 6.687], [4.889, 5.607, 5.782], [2.595, 10.164, 11.45], [9.337, 5.275, 5.709], [9.745, 3.71, 8.945], [5.715, 9.338, 12.336], [0.046, 7.358, 6.721], [1.759, 5.677, 9.941], [9.587, 4.893, 10.076], [7.828, 9.237, 7.311], [9.569, 9.116, 21.25], [4.233, 4.918, 18.248], [4.366, 3.862, 13.395], [0.182, 0.366, 20.97], [6.901, 7.365, 22.341], [5.75, 2.116, 22.78], [4.31, 2.114, 21.26], [2.941, 9.107, 22.723], [6.787, 9.086, 18.658], [0.497, 5.616, 22.786], [6.56, 2.311, 13.521], [5.75, 5.619, 22.78], [3.984, 5.176, 15.626], [7.019, 7.423, 16.771], [6.902, 3.866, 22.346], [2.94, 5.61, 22.734], [10.021, 7.392, 17.523], [0.183, 3.864, 20.974], [9.567, 2.116, 21.253], [2.897, 7.085, 15.368], [2.904, 0.364, 20.775], [5.43, 3.864, 20.964], [2.941, 2.106, 22.739], [9.486, -0.122, 16.967], [9.568, 5.616, 21.249], [0.242, 1.813, 15.558], [0.498, 2.113, 22.79], [9.264, 2.078, 19.116], [4.034, 2.184, 19.162], [0.937, 7.935, 13.109], [10.15, 9.942, 14.465], [5.624, 5.71, 16.9], [2.506, 4.069, 18.68], [4.22, 0.058, 17.556], [7.598, 3.154, 15.402], [5.431, 7.362, 20.955], [4.313, 5.612, 21.26], [2.907, 7.352, 20.774], [8.189, 2.12, 22.718], [8.03, 7.351, 18.566], [4.438, 7.511, 16.729], [8.279, 1.148, 14.934], [1.65, 7.361, 22.359], [1.648, 3.861, 22.366], [8.158, 3.866, 20.761], [9.313, 5.502, 19.072], [2.572, 0.617, 18.664], [8.157, 0.37, 20.761], [6.898, 0.366, 22.344], [1.559, 5.641, 19.352], [6.894, 0.314, 13.583], [8.189, 9.116, 22.711], [5.313, 1.951, 17.64], [1.487, 9.564, 18.372], [8.071, 0.466, 18.667], [2.905, 3.854, 20.782], [0.499, 9.114, 22.787], [4.314, 9.112, 21.252], [8.98, 3.55, 16.812], [1.65, 0.362, 22.362], [6.892, 5.094, 15.089], [0.186, 7.366, 20.965], [7.995, 3.756, 18.631], [5.75, 9.116, 22.773], [8.19, 5.62, 22.713], [9.291, 9.19, 19.152], [8.16, 7.364, 20.758], [6.444, 3.61, 17.063], [6.764, 2.122, 19.071], [5.428, 0.366, 20.958], [0.382, 3.811, 15.486], [5.726, 9.169, 16.893], [4.402, 8.043, 12.295], [6.738, 0.634, 17.078], [0.397, 5.532, 12.193], [10.469, 9.092, 17.809], [6.246, 9.611, 15.005], [1.075, 5.887, 14.738], [7.988, 10.18, 12.045], [3.439, 0.96, 14.575], [2.336, -0.103, 13.089], [4.449, 2.524, 15.77], [0.306, 5.922, 18.213], [5.718, 3.464, 12.437], [1.243, 9.338, 14.045], [6.869, 5.649, 18.583], [6.974, 4.948, 12.371], [1.694, 2.239, 18.162], [8.064, 5.338, 13.782], [8.376, 8.347, 15.045]]}, "run_times": ["melt and quench of 2 cells with the learned potential PET-MAD, 64 runs (162 atoms): 2,179 to 6,500 s each on 4 vCPUs (AMD EPYC, Intel Xeon).", "r²SCAN relaxation, 127 runs (162 atoms): 92 to 948 s each on 16 vCPUs (AMD EPYC, Intel Xeon).", "HSE06 single point, 4 runs (162 atoms): 328 to 1,134 s each on 16 vCPUs (AMD EPYC, Intel Xeon)."]}